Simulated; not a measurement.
{"material": "A free film of monoclinic (P2₁/c) HfO2 with (-111) faces, 5 layers of cations thick, at its crystal's own lattice, with 1 × (3 O replaced by 2 N) on each face of the cell", "series": ["A free film of monoclinic (P2₁/c) HfO2 with (-111) faces, 5 layers of cations thick, at its crystal's own lattice, with both faces ended alike. What changes is the ending.", "A free film of a compound in the phase monoclinic (P2₁/c) with (-111) faces, 5 layers of cations thick, at its crystal's own lattice, with 1 × (3 O replaced by 2 N) on each face of the cell. What changes is the compound.", "A free film of HfO2 with faces that come from the fluorite cube's {111}, 5 layers of cations thick, at its crystal's own lattice, with 1 × (3 O replaced by 2 N) on each face of the cell. What changes is the phase and its face."], "method": "Plane-wave PAW DFT in VASP 6.6.1, with static nuclei and a 600 eV cutoff, on a neutral periodic film of Hf20O34N4 with 14 Å of vacuum and a dipole correction. It was cut from the crystal's r²SCAN+rVV10 structure (indexed on a cell of 5.087, 5.183 and 5.249 Å at 90.0°, 99.3° and 90.0°), with a face of 6.693 × 7.262 Å at 63.7°. Energies are on a 1×2 k-mesh that is shifted off Γ. Levels are on a 2×2 one with Γ, which can miss a band's edge, and so are HSE06's energies, as differences from r²SCAN+rVV10's. One-shot HSE06 is HSE06's energy and levels on r²SCAN+rVV10's orbitals, without self-consistency. There is no vibrational energy, substrate or electrode. The learned potential PET-MAD, with an electrostatic term of ours, relaxed 527 arrangements of a face on 1 cut of the crystal, with the inside held, and then 48 whole films. It also relaxed 3 starts made from the forms that like films take at another thickness or strain, in a smaller cell or in a like compound. With steps from PET-MAD, r²SCAN+rVV10 relaxed 5 structures, and this is the lowest that keeps the phase. The others ended +0.01, +0.01, +0.17 and +0.22 eV from it. No larger cell was searched, and no other phase unless this film or a like one fell into it. Every atom was free, with no symmetry. The other functionals' values are single points on that structure and on its crystal's. By our own marks, a film keeps its phase if at most a twentieth of its middle layers' bonds break, as few are new, and as vectors they lie within 0.42 Å of the crystal's on average. A bond that moves by over 1.2 Å counts as broken.", "known_errors": ["We have no measured energy for this sort of ending.", "The crystals' ionisation energies in HSE06, one-shot or self-consistent, against 9 from photoemission on oxides and GaN: 7% off on average (our mark is 10%), and 3 are too large in size; the changes between them are 71% off (mark 50%), and 24 of 27 go the right way. This missed our marks.", "A search with twice the effort, from another seed, found a lower form, by over 0.02 J/m², in 3 of 34 films with an ending or moved ions that keep their phase. The largest gain was 0.09 J/m², or 8% of their mean surface energy.", "The records give the forms so found, but a film with no such start may have missed as much.", "In PBEsol, Quantum ESPRESSO's energies for each area differ from VASP's by 1.1% on average, in 82 of our bare films.", "On average over the 348 of our bare HfO2 films that had both, one-shot HSE06 differs from self-consistent HSE06 by 0.3% in the energy for each area, +0.05 eV (+0.6%) in the ionisation energy and +0.13 eV (+2.5%) in the gap.", "Another code, our DFT code, with its own PAW files, puts the polar, antipolar and tetragonal crystals' r²SCAN+rVV10 energies over the monoclinic's within 2.1 meV per cation of VASP's, and within 3.5%."], "thickness_at_the_crystal's_density_nm": 1.57, "r²SCAN+rVV10_phase": "Of the 50 bonds that its middle has as cut, it has broken 0, and it has made 0 new. As vectors they lie 0.04 Å from the crystal's. The coordination there is 6.7. So it keeps its phase.", "energies": {"about": "The film's energy over that of its crystal and the gases, for the area of its two faces, so it's their mean. The cell takes up 4 NH3 and gives off 6 H2O, as free molecules at 0 K.", "surface_energy_J_per_m2": {"r²SCAN+rVV10": 3.574, "r²SCAN": 3.301, "PBEsol": 3.033, "LDA": 3.4, "one-shot HSE06": 3.013, "spread_as_percent_of_the_main_value": 16}, "the_compound's_usual_phase": "monoclinic (P2₁/c)", "the_film's_energy_over_that_phase's_crystal_and_the_gases_meV_per_cation": {"r²SCAN+rVV10": 971.7, "r²SCAN": 897.5, "PBEsol": 824.6, "LDA": 924.4, "one-shot HSE06": 819.2}, "coverage": "2.30 × (3 O replaced by 2 N) per nm²", "energy_of_the_change_from_the_bare_film_eV": {"for": "each (3 O replaced by 2 N)", "r²SCAN+rVV10": 5.626, "r²SCAN": 5.542, "PBEsol": 5.042, "LDA": 5.447, "one-shot HSE06": 5.119, "methods_agree_on_the_sign": "yes"}}, "r²SCAN+rVV10_stress": {"about": "The film's stress beyond its crystal's, as the mean of its two faces. It's positive where a face would shrink, and x is along the cell's first axis.", "surface_stress_N_per_m": {"xx": 2.51, "yy": 5.04, "xy": -0.37}}, "levels_eV": {"the_top's_vacuum_over_the_bottom's": {"r²SCAN+rVV10": 0.0, "r²SCAN": 0.0, "PBEsol": 0.0, "LDA": 0.0}, "about_the_edges": "Against the vacuum beside each face. The film's own edges are its last filled and first empty levels, wherever in the film they lie. The crystal's edges are those of the bulk, placed by the mean potential at the middle layers' cations, so they leave out surface states and confinement.", "the_film's_own_edges": {"r²SCAN+rVV10": {"top": {"ionisation_energy": 5.9, "electron_affinity": 2.38}, "bottom": {"ionisation_energy": 5.9, "electron_affinity": 2.38}, "gap": 3.52}, "one-shot HSE06": {"top": {"ionisation_energy": 6.39, "electron_affinity": 2.0}, "bottom": {"ionisation_energy": 6.39, "electron_affinity": 2.0}, "gap": 4.39}}, "the_crystal's_edges": {"r²SCAN+rVV10": {"top": {"ionisation_energy": 6.93, "electron_affinity": 2.37}, "bottom": {"ionisation_energy": 6.93, "electron_affinity": 2.37}, "gap": 4.56}, "one-shot HSE06": {"top": {"ionisation_energy": 7.66, "electron_affinity": 1.91}, "bottom": {"ionisation_energy": 7.66, "electron_affinity": 1.91}, "gap": 5.75}}, "change_in_the_crystal's_ionisation_energy_from_the_bare_film_as_the_faces'_mean": {"r²SCAN+rVV10": -0.35, "one-shot HSE06": -0.36, "methods_agree_on_the_sign": "yes"}}, "r²SCAN+rVV10_structure": {"about": "Coordinations are Hoppe's effective ones, with their weighted bond lengths. An anion's charge is Bader's, with its hydrogens'. A face's anions are those down to 1.2 Å under its outer layer of cations.", "space_group_within_0.05_A": "P-1", "its_cut_leaves_two_like_faces": true, "the_crystal": {"coordination": 6.8, "bond_A": 2.125, "bader_charge_e": 2.65, "anions": ["4 O on 3 cations at 2.08 Å, -1.30 e", "4 O on 4 cations at 2.19 Å, -1.35 e"]}, "layers_of_cations_from_the_top": {"coordination": [5.5, 6.8, 6.7, 6.8, 5.5], "bond_A": [2.123, 2.127, 2.124, 2.127, 2.123], "bader_charge_e": [2.51, 2.65, 2.66, 2.65, 2.51]}, "spacings_between_them_A": [3.095, 3.147, 3.147, 3.095], "their_changes_from_the_crystal's_percent": [-1.3, 0.4, 0.4, -1.3], "each_face's_anions_and_any_foreign_ones_inside": {"top": ["1 N on 3 cations at 2.15 Å, -1.70 e", "1 N on 4 cations at 2.08 Å, -1.63 e", "4 O on 3 cations at 2.14 Å, -1.34 e", "1 O on 4 cations at 2.18 Å, -1.35 e"], "bottom": ["1 N on 3 cations at 2.15 Å, -1.70 e", "1 N on 4 cations at 2.08 Å, -1.63 e", "4 O on 3 cations at 2.14 Å, -1.34 e", "1 O on 4 cations at 2.18 Å, -1.35 e"]}, "cell_A": [[6.693, 0.0, 0.0], [3.221, 6.509, 0.0], [0.0, 0.0, 28.3]], "fractional_positions": {"O": "0.1482 0.3371 0.7519; 0.4063 0.5057 0.7380; 0.1226 0.8934 0.7322; 0.8072 0.5211 0.6976; 0.7345 0.1664 0.6821; 0.0945 0.6058 0.6575; 0.4620 0.7032 0.6423; 0.0116 0.2368 0.6321; 0.6998 0.8805 0.6159; 0.4226 0.2601 0.6055; 0.1051 0.9038 0.5882; 0.6611 0.4312 0.5803; 0.0263 0.5461 0.5682; 0.4036 0.9577 0.5428; 0.7607 0.0805 0.5309; 0.3195 0.6041 0.5235; 0.0017 0.2516 0.5071; 0.7270 0.6272 0.4929; 0.4092 0.2747 0.4765; 0.9680 0.7982 0.4691; 0.3250 0.9211 0.4572; 0.7025 0.3326 0.4318; 0.0676 0.4474 0.4197; 0.6236 0.9749 0.4118; 0.3063 0.6185 0.3945; 0.0289 0.9982 0.3841; 0.7172 0.6419 0.3679; 0.2667 0.1755 0.3577; 0.6342 0.2730 0.3425; 0.9944 0.7121 0.3179; 0.9216 0.3576 0.3024; 0.6063 0.9853 0.2679; 0.3226 0.3728 0.2620; 0.5807 0.5416 0.2481", "N": "0.6903 0.8627 0.7498; 0.3535 0.0523 0.6876; 0.3754 0.8263 0.3124; 0.0386 0.0159 0.2502", "Hf": "0.5045 0.1702 0.7298; 0.0337 0.6461 0.7280; 0.4831 0.7437 0.7175; 0.0253 0.1908 0.7069; 0.8193 0.5712 0.6236; 0.3445 0.0171 0.6135; 0.7749 0.1223 0.6085; 0.3009 0.5696 0.5991; 0.1229 0.9401 0.5124; 0.6479 0.3880 0.5030; 0.0808 0.4907 0.4970; 0.6058 0.9386 0.4876; 0.4279 0.3090 0.4009; 0.9540 0.7563 0.3915; 0.3842 0.8616 0.3865; 0.9094 0.3075 0.3764; 0.7036 0.6878 0.2931; 0.2457 0.1349 0.2825; 0.6952 0.2325 0.2720; 0.2244 0.7083 0.2702"}}, "run_times": ["a crystal's r²SCAN+rVV10 relaxation in VASP, with steps from PET-MAD (12 atoms): 473 s on 16 vCPUs (AMD EPYC).", "a search of the faces with the learned potential PET-MAD, 5 runs (58 to 60 atoms): 191 to 414 s each on 16 vCPUs (AMD EPYC, Intel Xeon).", "a film's r²SCAN+rVV10 relaxation in VASP, with steps from PET-MAD, 6 runs (58 to 60 atoms): 607 to 1,211 s each on 16 vCPUs (AMD EPYC, Intel Xeon).", "relaxations with the learned potential PET-MAD, 3 runs (58 to 60 atoms): 30 to 51 s each on 8 vCPUs (AMD EPYC, Intel Xeon).", "a film's single points in VASP, in r²SCAN+rVV10, r²SCAN, PBEsol and the LDA, with Bader's charges by critic2, 2 runs (58 to 60 atoms): 738 to 1,026 s each on 16 vCPUs (AMD EPYC).", "a film's one-shot HSE06 single point in VASP, after one in r²SCAN+rVV10, 2 runs (58 to 60 atoms): 966 to 1,190 s each on 16 vCPUs (AMD EPYC).", "a crystal's single points in VASP, in r²SCAN+rVV10, r²SCAN, PBEsol and the LDA, with Bader's charges by critic2 (12 atoms): 213 s on 8 vCPUs (AMD EPYC).", "a crystal's one-shot HSE06 single point in VASP, after one in r²SCAN+rVV10, 2 runs (12 atoms): 135 to 283 s each on 8 vCPUs (AMD EPYC).", "a crystal's single points in VASP, in r²SCAN+rVV10, r²SCAN, PBEsol and the LDA, with Bader's charges by critic2 (12 atoms): 176 s on 16 vCPUs (AMD EPYC).", "a molecule's r²SCAN+rVV10 relaxation in VASP, and its single points in the other functionals, 2 runs (3 to 4 atoms): 344 to 457 s each on 16 vCPUs (AMD EPYC, Intel Xeon)."]}